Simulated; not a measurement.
{"formula": "Cs2VSeS2", "space_group": "C2/m", "property": "Bader charges", "method": {"name": "r²SCAN+rVV10, with Bader's analysis of the density", "program": "our DFT code", "known_error": "In our tests on over 100 crystals, our DFT code's and VASP's mean charges of an element differed by 0.01 e in the median, and by about 0.3 e at most, in perchlorates, where our DFT code's match a calculation with all the electrons."}, "notes": ["A Bader charge is not an oxidation state: in a salt it's usually smaller, and in an alloy it also counts how the atoms share the space.", "Our own script averages the atoms' charges, and gives any maximum of the density on a bond between two like atoms of a non-metal or metalloid to those atoms."], "caution": "The crystal's structure or ground state is in some doubt; see the notes after the results.", "structure": {"cell": {"a": 13.793, "b": 7.255, "c": 10.01, "beta": 125.62}, "sites": [["Cs", "4i", 0.0754, 0, 0.354], ["Cs", "4i", 0.2814, 0, 0.1734], ["V", "4i", 0.3982, 0, 0.8416], ["Se", "4i", 0.3972, 0, 0.6132], ["S", "4g", 0, 0.2575, 0], ["S", "4i", 0.2209, 0, 0.7798]], "relaxed_in": "r²SCAN+rVV10", "starting_structure": "a calculated one from the Open Quantum Materials Database"}, "values": {"mean_charges_e": {"Cs": 0.81, "V": 1.47, "Se": -1.0, "S": -1.05}, "mean_basin_volumes_Å3": {"Cs": 38.9, "V": 10.7, "Se": 43.7, "S": 35.2}}, "ground_state": {"method": "r²SCAN+rVV10", "program": "our DFT code", "energy_above_hull_meV_per_atom": 6, "magnetic_order": "none"}, "notes_on_the_results": {"notes": ["The remaining notes are on the crystal's structure and ground state.", "At its size, the gap in r²SCAN+rVV10 is typically 20 to 40% too narrow, by our tests, and can be under half the real one."]}, "run_times": {"this_property": ["Our DFT code, r²SCAN+rVV10 single point with Bader charges (12 atoms, 100 k-points): 13 s on 16 vCPUs (AMD EPYC)."]}}